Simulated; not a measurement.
{"formula": "MnIrPtAl", "space_group": "I-4m2", "property": "magnetic ground state among collinear orders", "method": {"name": "r²SCAN", "program": "dft", "known_error": "On metals of V to Ni other than oxides and halides in our tests, it told rightly whether a magnet has a net moment or is an antiferromagnet in 82 of 96, made strong magnets' net moments 14% too large on average, and gave moments to 13 of 22 that have no magnetic order. Its competing phases and elements may have used any of our builds. Put on one zero, their energies agreed within 0.13 meV per atom in nine of ten, but about one magnetic run in fifty ended in another state."}, "notes": ["The moments are spins alone, and a site's is that within a sphere whose radius is about 0.4 of its atom's shortest bond.", "The values with spin–orbit coupling rest on a further run, with no atom moved and the spins started along c. All the others leave it out.", "Plain r²SCAN's moments in the antiferromagnetic metals that we tested were about right where the measured ones are large, but 1 to 2 μB too high where those are about 2 μB or less. Plain r²SCAN also gives moments, small or large, to many metals that have no magnetic order."], "caution": "Some of these results are doubtful; see the notes after them.", "structure": {"cell": {"a": 4.067, "c": 6.829}, "sites": [["Mn", "2a", 0, 0, 0], ["Ir", "2c", 0, 0.5, 0.25], ["Pt", "2d", 0, 0.5, 0.75], ["Al", "2b", 0, 0, 0.5]], "relaxed_in": "r²SCAN", "starting_structure": "a calculated one from the Alexandria database"}, "values": {"magnetic_order": "antiferromagnetic", "kind_of_order_is_decided_in_this_method": true, "net_moment_μB_per_formula_unit": 0.0, "site_moments_μB": {"Mn": [3.86, -3.86], "Al": [0.05, -0.05]}, "with_spin_orbit": {"sizes_of_spin_moments_μB": {"Mn": 3.84}}, "without_it_on_the_same_k_points": {"sizes_of_spin_moments_μB": {"Mn": 3.86}}, "list_of_orders_from_another_structure_or_filling": [{"order": "parallel spins", "energy_meV_per_magnetic_atom": 0}, {"order": "the ground state's order (spins opposed in 2/3 of the Mn–Mn pairs at 4.31 Å and none at 6.10 Å)", "energy_meV_per_magnetic_atom": 59}, {"order": "spins opposed in 2/3 of the Mn–Mn pairs at 4.31 Å and 1/3 at 6.10 Å", "energy_meV_per_magnetic_atom": 70}, {"order": "spins opposed in 1/3 of the Mn–Mn pairs at 4.31 Å and 1/3 at 6.10 Å", "energy_meV_per_magnetic_atom": 71}]}, "ground_state": {"method": "r²SCAN", "program": "dft", "energy_above_hull_meV_per_atom": 72}, "notes_on_the_results": {"notes": ["By their coarse meshes of k-points, the list's energies can be several meV off.", "The runs in the list of orders had another structure, spin state or filling of the orbitals than the ground state, so their energies don't measure the coupling of its spins.", "The crystal's relaxation began in space group F-43m with 4 atoms in the primitive cell, and didn't keep that symmetry.", "Spins are parallel out to 4.07 Å, and opposed in all of the Mn–Mn pairs at 4.46 Å and in none at 5.75 Å. The spins form alternating (001) layers, 3.4 Å apart. In the usual cubic axes of the undistorted crystal, they are (100) layers.", "This is the lowest state found from six collinear starts. The list's distances and energies, per Mn, are from rougher runs with fewer k-points, on the structure to which parallel spins first relaxed. With the two compared states relaxed and with the full k-points, this state lies 88 meV per Mn below parallel spins. The list leaves out further states, from +86 up.", "This order ends lower than in the list, after a relaxation that strains the crystal by up to 11.3%.", "Parallel spins gain 43 meV per Mn by a distortion that changes the crystal's symmetry, to which an opposed order led, and the comparison allows for that."]}}